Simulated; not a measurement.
{"formula": "Ti6Ru5Ga", "space_group": "Immm", "property": "optical response and colour of a metal", "method": {"name": "r²SCAN", "program": "dft", "known_error": "In our tests on 21 metals, its reflectance near 633 nm missed the measured one by 4 percentage points in the median, but by 19 to 28 in copper, TiN and AuAl₂, and in an earlier test by 38 in VN."}, "notes": ["The spectrum is that of independent particles, without local fields or spin–orbit coupling. The free electrons' damping isn't calculated, but taken as 0.1 eV. The transitions between bands are smeared by 0.1 eV, and their lifetimes, which would smooth peaks and dips, are left out.", "A reflectance is a flat surface's at normal incidence, and the colour is that of its mirror reflection in daylight. They and ε are means over polarisations. The film is free-standing and has that mean ε, and the sunlight is AM1.5G. The sphere is far smaller than the wavelength, and a value for a range is a mean over photon energy.", "The lowest plasmon is taken as the first energy at which ε₁ rises through zero with an ε₂ under 2, or under 5 if that zero is sharp. The strongest peak of energy loss can lie far higher. Over 8 eV ε₁ often grazes zero, so the plasmon can be many eV wide, and another zero could have counted. Its energy hasn't been tested against measurement."], "structure": {"cell": {"a": 4.342, "b": 6.185, "c": 13.047}, "sites": [["Ti", "4g", 0, 0.2428, 0], ["Ti", "8l", 0, 0.2523, 0.331], ["Ru", "2b", 0, 0.5, 0.5], ["Ru", "4i", 0, 0, 0.1677], ["Ru", "4j", 0.5, 0, 0.3357], ["Ga", "2c", 0.5, 0.5, 0]], "relaxed_in": "r²SCAN", "starting_structure": "a calculated one from the Alexandria database"}, "values": {"unscreened_plasma_energy_of_free_electrons_eV": 2.86, "least_unscreened_plasma_energy_over_polarisations_eV": 2.33, "polarisation_of_plasmon_and_onset": "along b", "lowest_plasmon_eV": 14.75, "interband_onset_eV": null, "reflectance_percent": {"450 nm": 57, "550 nm": 56, "633 nm": 55, "650 nm": 55}, "permittivity_at_633_nm": {"ε1": 15, "ε2": 29}, "interband_ε2": {"0.5 eV": 23, "0.75 eV": 35, "1 eV": 34, "1.25 eV": 35, "1.5 eV": 34, "2 eV": 29, "3 eV": 29, "5 eV": 13}, "colour_CIELAB": {"L*": 80, "a*": 0, "b*": -1, "C*": 1}, "sunlight_absorbed_by_an_opaque_piece_percent": 43, "daylight_through_a_10_nm_film_percent": 14, "width_of_hyperbolic_range_eV": 0.0, "absorption_of_a_small_sphere_in_water_um2_per_um3": {"400 to 700 nm": 7.4, "700 to 1350 nm": 3.0}, "mean_interband_ε2_from_800_to_2500_nm": 33}, "ground_state": {"method": "r²SCAN", "program": "dft", "energy_above_hull_meV_per_atom": 49, "magnetic_order": "none"}, "notes_on_the_results": {"notes": ["The free electrons' plasma energy is 2.86 eV (3.1 along a, 3.1 along b and 2.3 along c). The plasmon is given for light polarised along b, where the crystal conducts best. That polarisation's ε₁ first rises through zero at 0.48 eV, but with an ε₂ of 27 that is too damped to count as a plasmon. The lowest zero that is sharp, or has little loss, is the plasmon at 14.75 eV.", "Up to 8 eV, the mean ε₂ of the transitions between bands has a local peak of 37 at 0.9 eV. For light polarised along b, the ε₂ of the transitions between bands is already over 1 at 0.3 eV, the lowest energy that is looked at, so no onset is given. A clear window, in which it stays under 1 just above the plasmon, is looked for only where the plasmon lies under 5 eV.", "The absorption of a small sphere of it in water has no strong, clear peak between 0.5 and 5 eV, but rises to 33 μm² per μm³ by 5 eV. The sphere's plasmon needs ε₁ near −3.5 and a small ε₂.", "From 0.33 eV to 0.47 eV, ε₁ is negative for one polarisation and positive for another, and that is the widest of several such stretches. But to count as hyperbolic it has to be larger in size than ε₂ in both, and no such range is 0.05 eV wide. Within that stretch it comes nearest at 0.42 eV, where ε is −4.2 + 30i along a, −17 + 33i along b and 18 + 37i along c."]}, "run_times": {"this_property": ["r²SCAN single point with independent-particle optics (12 atoms, 320 k-points, 160-point k-mesh for the optics, 193 bands, k·p interpolation between the k-points): 2.7 min on 4 vCPUs (AMD EPYC)."]}}